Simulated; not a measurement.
{"formula": "BaSrTi2OSe2F2", "space_group": "I4mm", "property": "relaxed structure and formation energy", "method": {"name": "r²SCAN", "program": "dft", "known_error": "On oxides and halides in our tests, it missed measured formation enthalpies by 0.07 eV per atom and volumes by 1% on average. Its competing phases and elements may have used any of our builds. Put on one zero, their energies agreed within 0.13 meV per atom in nine of ten, but about one magnetic run in fifty ended in another state."}, "notes": ["The hull is built from a list of measured and predicted phases of these elements, in the same method. Most of those were relaxed by a learned potential and then loosely by DFT, which in a few left the potential's cell as it was.", "In our tests the cohesive energies of 22 transition metals missed by 0.4 eV per atom on average, and a compound carries its elements' errors in proportion.", "The states at the Fermi level are averaged over about 0.1 eV.", "A label such as Se1 counts that element's sites, in the structure's order.", "Our list of phases has no other structure of this formula, so none was compared.", "Without a U, r²SCAN can turn an insulating oxide or halide with moments into a metal.", "r²SCAN can give a metal moments that are too large, or that the real one lacks, and can choose the wrong order."], "values": {"formation_energy_eV_per_atom": -2.782, "energy_above_hull_meV_per_atom": 70, "cohesive_energy_eV_per_atom": 5.32, "band_gap_eV": 0.0, "states_at_fermi_level_per_eV_per_atom": 0.19, "unenhanced_sommerfeld_coefficient_mJ_per_K2_per_mol_of_atoms": 0.44, "density_g_per_cm3": 5.29, "volume_Å3_per_atom": 18.59, "magnetic_order": "antiferromagnetic", "kind_of_order_is_decided_in_this_method": true, "net_moment_μB_per_formula_unit": 0.0, "dimensions_of_bonding": 3, "is_polar": true, "nearest_neighbours_Å": {"Ti–O": 2.08, "Sr–F": 2.49, "Ba–F": 2.63, "Ti–Se": 2.74}, "neighbours": {"Ba": "4 F at 2.63 Å, 4 Se at 3.37 Å and 1 O at 3.43 Å", "Sr": "4 F at 2.49 Å, 1 O at 3.26 Å and 4 Se at 3.30 Å", "Ti": "2 O at 2.08 Å (179° apart), 4 Se at 2.74 Å and 4 Ti at 2.94 Å [TiO₂Se₄ octahedron, angles 81 to 99°]", "O": "4 Ti at 2.08 Å, 1 Sr at 3.26 Å and 1 Ba at 3.43 Å", "Se1": "4 Ti at 2.74 Å and 4 Ba at 3.37 Å", "Se2": "4 Ti at 2.74 Å and 4 Sr at 3.30 Å", "F": "2 Sr at 2.49 Å and 2 Ba at 2.63 Å"}, "shortest_distances_of_other_pairs_Å": {"Sr–Ti": 3.88, "Ba–Ti": 4.0}, "lowest_mixture_of_other_formulas": [{"formula": "SrF2", "space_group": "Fm-3m", "share_of_atoms": 0.333, "formation_energy_eV_per_atom": -4.24, "structure_is_from": "the Materials Project"}, {"formula": "BaSe", "space_group": "Fm-3m", "share_of_atoms": 0.222, "formation_energy_eV_per_atom": -2.389, "structure_is_from": "the Materials Project"}, {"formula": "TiO", "space_group": "P-62m", "share_of_atoms": 0.222, "formation_energy_eV_per_atom": -2.804, "structure_is_from": "the Materials Project"}, {"formula": "TiSe", "space_group": "P-6m2", "share_of_atoms": 0.222, "formation_energy_eV_per_atom": -1.281, "structure_is_by_analogy": true}], "energy_above_that_mixture_meV_per_atom": 70}, "structure": {"cell": {"a": 4.162, "c": 19.319}, "sites": [["Ba", "2a", 0, 0, 0], ["Sr", "2a", 0, 0, 0.3462], ["Ti", "4b", 0, 0.5, 0.1766], ["O", "2a", 0, 0, 0.1775], ["Se", "2a", 0, 0, 0.5847], ["Se", "2a", 0, 0, 0.769], ["F", "4b", 0, 0.5, 0.4171]], "relaxed_in": "r²SCAN", "before_relaxation": {"source": "a calculated one from the Open Quantum Materials Database", "space_group": "I4mm", "cell": {"a": 4.115, "c": 19.185}, "sites": [["Ba", "2a", 0, 0, 0], ["Sr", "2a", 0, 0, 0.3423], ["Ti", "4b", 0, 0.5, 0.1733], ["O", "2a", 0, 0, 0.1726], ["Se", "2a", 0, 0, 0.5822], ["Se", "2a", 0, 0, 0.7653], ["F", "4b", 0, 0.5, 0.4136]]}}, "notes_on_the_results": {"notes": ["DFT reaches this structure both by itself and after a learned potential has taken the relaxation's first steps. No distortion of lower symmetry was looked for, except any that an order of spins or orbitals brings, so the crystal may be unstable against one.", "Through its 1 O, 4 Se and 4 F, Ba shares faces with 4 Ba and 4 Ti, edges with 4 Sr, and corners with 4 Ba, 1 Sr and 8 Ti. Through its 1 O, 4 Se and 4 F, Sr shares faces with 4 Sr and 4 Ti, edges with 4 Ba, and corners with 1 Ba, 4 Sr and 8 Ti. Through its 2 O and 4 Se, Ti shares faces with 2 Ba, 2 Sr and 4 Ti, edges with 2 Ti, and corners with 4 Ba, 4 Sr and 2 Ti (Ti–O–Ti 179°).", "The formation energy is relative to bcc Ba, fcc Sr (ferromagnetic in r²SCAN, unlike the real metal; the moments lower that metal by about 8 meV per Sr atom), ω-Ti (lower in r²SCAN than its usual form), O₂ molecules, trigonal Se and F₂ molecules.", "Its electrons could fill whole bands, but these overlap the next by at least 0.77 eV."]}, "run_times": {"relaxation_and_ground_state": ["The learned potential PET-MAD, first guess at the structure, which DFT may not use (9 atoms): 12 s on 4 vCPUs (AMD EPYC).", "r²SCAN single point, 22 runs: from 8 s (9 atoms, 64 k-points, spin-polarised) to 65 s (9 atoms, 576 k-points, spin-polarised) on 4 vCPUs, summing to 9.9 min.", "r²SCAN single point, 13 runs (spin-polarised): from 11 s (18 atoms, 100 k-points, light settings) to 34 s (36 atoms, 50 k-points, light settings) on 16 vCPUs (AMD EPYC), summing to 3.7 min.", "r²SCAN relaxation, 10 runs (spin-polarised): from 15 s (9 atoms, 243 k-points, 3 steps) to 69 s (18 atoms, 128 k-points, 12 steps) on 16 vCPUs, summing to 4.7 min.", "r²SCAN relaxation (9 atoms, 100 k-points, spin-polarised, 10 steps): 78 s on 4 vCPUs (Intel Xeon).", "r²SCAN single point with band energies (9 atoms, 576 k-points, bands at 282 k-points, spin-polarised): 30 s on 16 vCPUs (AMD EPYC).", "Together these used 3.1 vCPU-hours."]}}